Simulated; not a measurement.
{"formula": "NiPd4Pt", "space_group": "C2/m", "property": "Bader charges", "method": {"name": "r²SCAN, with Bader's analysis of the density", "program": "our DFT code", "known_error": "In our tests on over 100 crystals, our DFT code's and VASP's mean charges of an element differed by 0.01 e in the median, and by about 0.3 e at most, in perchlorates, where our DFT code's match a calculation with all the electrons."}, "notes": ["Sites are numbered by element in the order of the structure's list, and are given only where an element's atoms differ by 0.05 e or more.", "A Bader charge is not an oxidation state: in a salt it's usually smaller, and in an alloy it also counts how the atoms share the space.", "Our own script averages the atoms' charges, and gives any maximum of the density on a bond between two like atoms of a non-metal or metalloid to those atoms.", "Electrons between the atoms, as in an electride, count as an atom's unless the density has a maximum there.", "The values leave out spin–orbit coupling.", "The remaining notes are on the crystal's structure and ground state.", "r²SCAN can give a metal moments that are too large, or that the real one lacks, and can choose the wrong order."], "structure": {"cell": {"a": 14.082, "b": 2.753, "c": 4.733, "beta": 108.73}, "sites": [["Ni", "2a", 0, 0, 0], ["Pd", "4i", 0.1661, 0, 0.5014], ["Pd", "4i", 0.3392, 0, -0.002], ["Pt", "2d", 0, 0.5, 0.5]], "relaxed_in": "r²SCAN", "starting_structure": "a calculated one from the Alexandria database"}, "values": {"mean_charges_e": {"Ni": 0.5, "Pd": -0.04, "Pt": -0.32}, "charges_of_unlike_sites_e": {"Pd1": -0.01, "Pd2": -0.08}, "mean_basin_volumes_Å3": {"Ni": 10.7, "Pd": 14.8, "Pt": 16.9}}, "ground_state": {"method": "r²SCAN", "program": "our DFT code", "energy_above_hull_meV_per_atom": 19, "magnetic_order": "ferromagnetic"}, "run_times": {"this_property": ["Our DFT code, r²SCAN single point with Bader charges (6 atoms, 1,296 k-points, spin-polarised): 79 s on 16 vCPUs (Intel Xeon)."]}}